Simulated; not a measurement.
{"formula": "MnTiV2O6", "space_group": "P1", "property": "Bader charges", "method": {"name": "r²SCAN+U (U = 1.7 eV on Mn, 1.4 eV on Ti and 1 eV on V), with Bader's analysis of the density", "program": "our DFT code", "known_error": "In our tests on over 100 crystals, our DFT code's and VASP's mean charges of an element differed by 0.01 e in the median, and by about 0.3 e at most, in perchlorates, where our DFT code's match a calculation with all the electrons."}, "notes": ["A Bader charge is not an oxidation state: in a salt it's usually smaller, and in an alloy it also counts how the atoms share the space.", "Our own script averages the atoms' charges, and gives any maximum of the density on a bond between two like atoms of a non-metal or metalloid to those atoms.", "The remaining notes are on the crystal's structure and ground state.", "In our tests on oxides, the gap in r²SCAN with a U missed measured ones by 0.5 eV on average, and was about as often too wide as too narrow.", "r²SCAN+U can choose the wrong magnetic order, or give one to a crystal that really has none.", "With a U, an order of the d orbitals can distort a crystal far more than it really does."], "caution": "The crystal's structure or ground state is in some doubt; see the notes after the results.", "structure": {"cell": {"a": 5.09, "b": 5.098, "c": 5.462, "alpha": 89.73, "beta": 62.58, "gamma": 60.58}, "sites": [["Mn", "1a", 0, 0, 0], ["Ti", "1a", 0.9942, 0.5055, 0.5253], ["V", "1a", 0.5825, 0.707, 0.1324], ["V", "1a", 0.5826, 0.203, 0.6313], ["O", "1a", 0.0756, 0.5893, 0.8379], ["O", "1a", 0.0921, 0.7953, 0.3506], ["O", "1a", 0.4466, 0.1263, 0.3555], ["O", "1a", 0.5, 0.9173, 0.8358], ["O", "1a", 0.7552, 0.329, 0.8288], ["O", "1a", 0.7656, 0.4395, 0.3548]], "relaxed_in": "r²SCAN+U (U = 1.7 eV on Mn, 1.4 eV on Ti and 1 eV on V)", "starting_structure": "a calculated one from the Alexandria database"}, "values": {"mean_charges_e": {"Mn": 1.55, "Ti": 2.34, "V": 1.96, "O": -1.3}, "mean_basin_volumes_Å3": {"Mn": 9.7, "Ti": 7.0, "V": 8.0, "O": 12.1}}, "ground_state": {"method": "r²SCAN+U", "program": "our DFT code", "energy_above_hull_meV_per_atom": 29, "magnetic_order": "ferrimagnetic"}, "notes_on_the_results": {"notes": ["The remaining notes are on the crystal's structure and ground state.", "The crystal's relaxation began in space group R3 with 10 atoms in the primitive cell, and didn't keep that symmetry."]}, "run_times": {"this_property": ["Our DFT code, r²SCAN+U single point with Bader charges (10 atoms, 432 k-points, spin-polarised): 73 s on 16 vCPUs (AMD EPYC)."]}}